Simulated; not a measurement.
{"formula": "Ba3Zn5In2O11", "space_group": "F-43m", "property": "lattice thermal conductivity", "of": {"temperature_K": 600}, "method": {"name": "the phonons' Boltzmann equation with three-phonon, four-phonon and isotope scattering, and wave-like tunnelling between branches, on forces from r²SCAN", "program": "The DFT code, phono3py 4.13 and FourPhonon 1.3, with our own scripts for the force constants", "known_error": "In our test of r²SCAN near 300 K on 7 crystals with such strongly damped phonons, it was typically a factor of 1.4 from the measured value, and mostly too low."}, "notes": ["The conductivity is a mean over directions, for the perfect lattice as it is at 0 K, whether or not that survives to this temperature.", "The force constants were fitted to the forces in 34 randomly displaced supercells, with Born charges found by perturbation theory with r²SCAN.", "The strongest bonds set the cubic forces' share, which says little of a loosely held atom.", "The carriers' medians are weighted by the heat that each mode carries, and that of the free path needn't be the product of the other two. These medians follow whichever modes still carry the heat, so more scattering can raise them.", "Branches are counted from the lowest at each wavevector.", "The phonons' mesh has 125 wavevectors, and a listed mode's share of the heat is that of all its equivalent wavevectors together. The modes nearest Γ also stand for the longer waves that the mesh misses, so their shares, and those of the lowest frequencies, depend on the mesh.", "Tunnelling between branches is in the conductivity, and is left out of the shares of the heat and of the medians.", "The grains' walls are taken to scatter every phonon.", "Wavevectors q are in the reciprocal axes of the conventional cell.", "The remaining notes are on the crystal's structure and ground state.", "The gap of an oxide of Zn, Cd, In or tetravalent Sn in r²SCAN is often half the real one."], "caution": "Some of these results are doubtful; see the notes after them.", "structure": {"cell": {"a": 13.357}, "sites": [["Ba", "24f", 0.2061, 0, 0], ["Zn", "16e", 0.4169, 0.4169, 0.4169], ["Zn", "24g", 0.0818, 0.25, 0.25], ["In", "16e", 0.6651, 0.6651, 0.6651], ["O", "4a", 0, 0, 0], ["O", "4b", 0.5, 0.5, 0.5], ["O", "16e", 0.1584, 0.1584, 0.1584], ["O", "16e", 0.8315, 0.8315, 0.8315], ["O", "48h", 0.1656, 0.1656, 0.5024]], "relaxed_in": "r²SCAN", "starting_structure": "a measured one from the Crystallography Open Database"}, "values": {"conductivity_W_per_m_K": 1.7, "isotopically_pure_conductivity_W_per_m_K": 1.7, "conductivity_in_100_nm_grains_W_per_m_K": 1.4, "frequency_below_which_heat_is_carried_in_100_nm_grains_cm-1": {"50%": 45, "90%": 116}, "percent_of_heat_by_the_lowest_three_branches_in_100_nm_grains": 53, "lattice_thermal_diffusivity_mm2_per_s": 0.61, "isochoric_heat_capacity_MJ_per_m3_K": 2.78, "heat_carriers": {"median_free_path_nm": 32, "median_speed_km_per_s": 2.4, "median_lifetime_ps": 9.0, "percent_of_heat_capacity_that_carries_half_the_heat": 0.28}, "frequency_below_which_heat_is_carried_cm-1": {"50%": 43, "90%": 91}, "percent_of_heat_by_frequency_cm-1": {"0 to 40": 36, "40 to 60": 47, "60 to 80": 4, "80 to 100": 3, "100 to 120": 2, "120 to 140": 1, "140 to 160": 1, "over 160": 5}, "percent_of_heat_by_branch": {"1": 26, "2": 28, "3": 2, "4": 2, "5": 2, "6": 25, "7 to 126": 16}, "modes_that_carry_the_most_heat": [{"branch": 6, "at": "q = (1/5, 1/5, 1/5)", "equivalent_wavevectors": 8, "frequency_cm-1": 46, "speed_km_per_s": 5.0, "lifetime_ps": 9.3, "percent_of_heat": 17.1}, {"branch": 1, "at": "q = (1/5, 1/5, 1/5)", "equivalent_wavevectors": 8, "frequency_cm-1": 21, "speed_km_per_s": 2.4, "lifetime_ps": 22, "percent_of_heat": 9.3}, {"branch": 2, "at": "q = (1/5, 1/5, 1/5)", "equivalent_wavevectors": 8, "frequency_cm-1": 21, "speed_km_per_s": 2.4, "lifetime_ps": 22, "percent_of_heat": 9.3}, {"branch": 6, "at": "q = (2/5, 0, 0)", "equivalent_wavevectors": 6, "frequency_cm-1": 48, "speed_km_per_s": 4.6, "lifetime_ps": 7.1, "percent_of_heat": 7.6}, {"branch": 1, "at": "q = (2/5, 0, 0)", "equivalent_wavevectors": 6, "frequency_cm-1": 29, "speed_km_per_s": 2.7, "lifetime_ps": 19, "percent_of_heat": 7.1}, {"branch": 2, "at": "q = (2/5, 0, 0)", "equivalent_wavevectors": 6, "frequency_cm-1": 29, "speed_km_per_s": 2.7, "lifetime_ps": 19, "percent_of_heat": 7.1}, {"branch": 1, "at": "q = (3/5, 1/5, 1/5)", "equivalent_wavevectors": 24, "frequency_cm-1": 43, "speed_km_per_s": 2.4, "lifetime_ps": 5.8, "percent_of_heat": 5.1}, {"branch": 2, "at": "q = (2/5, 2/5, 0)", "equivalent_wavevectors": 12, "frequency_cm-1": 42, "speed_km_per_s": 2.6, "lifetime_ps": 8.2, "percent_of_heat": 4.7}], "heat_capacity_weighted_anharmonic_linewidth_percent_of_frequency": 6.3, "cubic_forces_at_classical_thermal_displacements_percent_of_harmonic": 29, "four_phonon_percent_of_heat_carrying_phonons_scattering": 10, "tunnelling_percent_of_conductivity": 35}, "ground_state": {"method": "r²SCAN", "program": "dft", "energy_above_hull_meV_per_atom": 0, "magnetic_order": "none"}, "notes_on_the_results": {"notes": ["The conductivity would be 8% higher without four-phonon scattering, and unchanged in the relaxation-time approximation.", "Our own correction for the longest sound waves, which phono3py's mesh samples poorly, gives 17% of the conductivity.", "Tunnelling isn't calculated again for the mean values without four-phonon scattering, with one isotope of each element and in grains, but is held at 0.59 W/(m K).", "By the fitted force constants, the lowest optical mode at Γ is 37 cm⁻¹, with 72% of its kinetic energy on Ba and 18% on In; and the lowest mode of the waves that double the cell, at L, is 40 cm⁻¹, moving the atoms mostly across the wavevector, with 73% of its kinetic energy on Ba and 17% on In. Under 40 cm⁻¹ the fit can be off by tens of cm⁻¹, and can hide a weak instability.", "At 600 K its phonons are strongly damped. Heat then also shifts their frequencies, which is left out, and can change the value by a third or more.", "A separate calculation of its harmonic spectrum, by frozen waves, found no imaginary mode at its own wavevectors."]}, "run_times": {"this_property": ["Drawing of randomly displaced supercells: 4 s on 4 vCPUs (Intel Xeon).", "r²SCAN single point, 38 runs: from 14 s (126 atoms, 2 k-points) to 99 s (210 atoms, 4 k-points) on 16 vCPUs (AMD EPYC), summing to 25 min.", "r²SCAN DFPT permittivity and Born charges with their ground state (42 atoms, 3×3×3 k-mesh, further k-points of its own for the field's response): 5 s on one H100 GPU.", "phono3py and FourPhonon, phonon Boltzmann transport with three-phonon scattering and randomly sampled four-phonon processes, after a fit of force constants to given forces (42 atoms, 125 three-phonon q-points): 5.5 min on 16 vCPUs (AMD EPYC).", "Together these used 8.2 vCPU-hours and 5 s of an H100."]}}